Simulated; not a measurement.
{"formula": "Sc2IrZn16", "space_group": "R3m", "property": "optical response and colour of a metal", "method": {"name": "r²SCAN", "program": "dft", "known_error": "In our tests on 21 metals, its reflectance near 633 nm missed the measured one by 4 percentage points in the median, but by 19 to 28 in copper, TiN and AuAl₂, and in an earlier test by 38 in VN."}, "notes": ["The spectrum is that of independent particles, without local fields or spin–orbit coupling. The free electrons' damping isn't calculated, but taken as 0.1 eV. The transitions between bands are smeared by 0.1 eV, and their lifetimes, which would smooth peaks and dips, are left out.", "A reflectance is a flat surface's at normal incidence, and the colour is that of its mirror reflection in daylight. They and ε are means over polarisations. The film is free-standing and has that mean ε, and the sunlight is AM1.5G. The sphere is far smaller than the wavelength, and a value for a range is a mean over photon energy. The dip is the lowest clear local minimum from 390 to 750 nm, and its place is only rough.", "The lowest plasmon is taken as the first energy at which ε₁ rises through zero with an ε₂ under 2, or under 5 if that zero is sharp. The strongest peak of energy loss can lie far higher. Over 8 eV ε₁ often grazes zero, so the plasmon can be many eV wide, and another zero could have counted. Its energy hasn't been tested against measurement."], "structure": {"cell": {"a": 8.739, "c": 12.823}, "sites": [["Sc", "3a", 0, 0, 0], ["Sc", "3a", 0, 0, 0.344], ["Ir", "3a", 0, 0, 0.5617], ["Zn", "3a", 0, 0, 0.766], ["Zn", "9b", 0.1651, 0.8349, 0.1444], ["Zn", "9b", 0.1662, 0.8338, 0.4963], ["Zn", "9b", 0.1754, 0.8246, 0.8474], ["Zn", "18c", 0.041, 0.3734, 0.3281]], "relaxed_in": "r²SCAN", "starting_structure": "a calculated one from the Alexandria database"}, "values": {"unscreened_plasma_energy_of_free_electrons_eV": 3.23, "least_unscreened_plasma_energy_over_polarisations_eV": 3.03, "polarisation_of_plasmon_and_onset": "along c", "lowest_plasmon_eV": 13.28, "interband_onset_eV": null, "reflectance_percent": {"450 nm": 54, "550 nm": 55, "633 nm": 56, "650 nm": 56}, "permittivity_at_633_nm": {"ε1": -2.1, "ε2": 21}, "dip_in_reflectance": {"wavelength_nm": 500, "reflectance_percent": 53}, "interband_ε2": {"0.5 eV": 118, "0.75 eV": 75, "1 eV": 51, "1.25 eV": 36, "1.5 eV": 24, "2 eV": 21, "3 eV": 18, "5 eV": 7.6}, "plasmonic_quality_−ε1/ε2_at_633_nm": 0.1, "colour_CIELAB": {"L*": 79, "a*": 1, "b*": 1, "C*": 2}, "sunlight_absorbed_by_an_opaque_piece_percent": 36, "daylight_through_a_10_nm_film_percent": 22, "width_of_hyperbolic_range_eV": 0.0, "absorption_of_a_small_sphere_in_water_um2_per_um3": {"400 to 700 nm": 13, "700 to 1350 nm": 4.6}, "mean_interband_ε2_from_800_to_2500_nm": 56}, "ground_state": {"method": "r²SCAN", "program": "dft", "energy_above_hull_meV_per_atom": 42, "magnetic_order": "none"}, "notes_on_the_results": {"notes": ["The free electrons' plasma energy is 3.23 eV (3.0 across c and 3.6 along c). The plasmon is given for light polarised along c, where the crystal conducts best. That polarisation's ε₁ first rises through zero at 2.42 eV, but with an ε₂ of 19 that is too damped to count as a plasmon. The lowest zero that is sharp, or has little loss, is the plasmon at 13.28 eV.", "For light polarised along c, the ε₂ of the transitions between bands is already over 1 at 0.3 eV, the lowest energy that is looked at, so no onset is given. A clear window, in which it stays under 1 just above the plasmon, is looked for only where the plasmon lies under 5 eV.", "The absorption of a small sphere of it in water has no strong, clear peak between 0.5 and 5 eV, but rises to 58 μm² per μm³ by 5 eV. The sphere's plasmon needs ε₁ near −3.5 and a small ε₂.", "From 2.43 eV to 2.74 eV, ε₁ is negative for one polarisation and positive for another. But to count as hyperbolic it has to be larger in size than ε₂ in both, and no such range is 0.05 eV wide. Within that stretch it comes nearest at 2.60 eV, where ε is −1.0 + 18i across c and 1.1 + 21i along c."]}, "run_times": {"this_property": ["r²SCAN single point with independent-particle optics (19 atoms, 200 k-points, 218 bands, k·p interpolation between the k-points): 4.4 min on 4 vCPUs (Intel Xeon)."]}}